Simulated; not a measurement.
{"formula": "K3Mn2I8", "space_group": "R-3m", "property": "electric field gradients and quadrupole couplings", "method": {"name": "r²SCAN+U+rVV10 (U = 1.7 eV on Mn)", "program": "dft", "known_error": "In our tests on 74 crystals, none a known magnet or with a U, 83 quadrupole couplings lay typically 10% from the measured ones, but small ones can be far off, and in four salts with nearly degenerate d orbitals Fe's Mössbauer splittings were mostly 1.6 to 3 times too large."}, "notes": ["The gradients are for atoms at rest. Vzz is the tensor's principal value of largest size. A coupling is the size of eQVzz/h, for the isotope's tabulated quadrupole moment Q (Stone, IAEA, INDC(NDS)-0833, 2021). A site's number counts its element's sites in the structure's order.", "Spin–orbit coupling is left out, which can move the gradients at and beside I. In our tests it moved some heavy elements' by next to nothing, and Bi's in Bi₂Se₃ by over half.", "The gradients are those of the magnetic state, whose order, uneven filling of the orbitals or slight distortion can give a site a gradient or an asymmetry that the structure's symmetry forbids. Where it makes a site's atoms differ, the largest is given. An NQR line leaves out the hyperfine field of that order, which would split it.", "The remaining notes are on the crystal's structure and ground state.", "r²SCAN+U+rVV10 can choose the wrong magnetic order, or give one to a crystal that really has none."], "caution": "Some of these results are doubtful; see the notes after them.", "values": {"sites": {"K1": {"Vzz_1e21_V_per_m2": -1.09, "asymmetry": 0.0, "isotope": "39K", "quadrupole_coupling_size_MHz": 1.58, "highest_NQR_line_MHz": 0.792}, "K2": {"Vzz_1e21_V_per_m2": -1.17, "asymmetry": 0.0, "isotope": "39K", "quadrupole_coupling_size_MHz": 1.7, "highest_NQR_line_MHz": 0.852}, "Mn": {"Vzz_1e21_V_per_m2": -2.27, "asymmetry": 0.0, "isotope": "55Mn", "quadrupole_coupling_size_MHz": 18.1, "highest_NQR_line_MHz": 5.42}, "I1": {"Vzz_1e21_V_per_m2": 21.4, "asymmetry": 0.0, "Vzz_axis": "along c (towards a neighbouring Mn)", "isotope": "127I", "quadrupole_coupling_size_MHz": 356, "highest_NQR_line_MHz": 107}, "I2": {"Vzz_1e21_V_per_m2": 27.8, "asymmetry": 0.17, "Vzz_axis": "towards a neighbouring Mn", "isotope": "127I", "quadrupole_coupling_size_MHz": 463, "highest_NQR_line_MHz": 138}}}, "structure": {"cell": {"a": 8.014, "c": 29.829}, "sites": [["K", "3a", 0, 0, 0], ["K", "6c", 0, 0, 0.2006], ["Mn", "6c", 0, 0, 0.401], ["I", "6c", 0, 0, 0.3124], ["I", "18h", 0.1576, 0.8424, 0.1034]], "relaxed_in": "r²SCAN+U+rVV10 (U = 1.7 eV on Mn)", "starting_structure": "a calculated one from the Alexandria database"}, "ground_state": {"method": "r²SCAN+U+rVV10", "program": "dft", "energy_above_hull_meV_per_atom": 111, "magnetic_order": "ferromagnetic", "kind_of_order_is_decided_in_this_method": false}, "notes_on_the_results": {"notes": ["By Löwdin's projections, I1's p orbital along the axis of Vzz holds 1.78 electrons, and the two across it 1.93 each on average; I2's p orbital along the axis of Vzz holds 1.72 electrons, and the two across it 1.91 each on average. These counts move charge from anions to cations, so they compare only between sites with like neighbours, and to about 0.03 electron. In our tests an imbalance of under 0.2 electron followed the gradient poorly.", "At K1, K2 and Mn, a coarser mesh of k-points may change the gradient by up to a quarter, or by 0.04 × 10²¹ V/m² where it is small.", "The remaining notes are on the crystal's structure and ground state.", "The magnetic order is undecided, since the lowest states are too close to rank with confidence.", "The Mn ions lie on a symmetry axis and, by a rough count from the net moment, may have their d level partly filled. Uniform strains that split it led to no clearly lower state, but no run started from a Jahn–Teller distortion that alternates from ion to ion. So r²SCAN+U+rVV10 could have missed a gap that needs such a distortion, or an order of the orbitals or charges.", "The electrons with a U may settle in several states, and this is the lowest that a search found in this cell.", "The crystal comes out as a metal with its U, which suits insulators: a U favours moments, and an order of charges or orbitals that would open a gap can be missed.", "Spin–orbit coupling takes the ground state's density of states at the Fermi level from 0.53 to 0.42 per eV per atom."]}, "run_times": {"this_property": ["r²SCAN+U+rVV10 single point with electric field gradients, 2 runs (13 atoms, spin-polarised): 94 s (196 k-points) and 1.7 min (432 k-points) on 16 vCPUs (Intel Xeon).", "r²SCAN+U+rVV10 single point (13 atoms, 196 k-points, spin-polarised): 1.7 min on 16 vCPUs (Intel Xeon).", "Together these used 80 vCPU-minutes."]}}